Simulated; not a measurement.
{"formula": "Ba2V4Te3O18", "space_group": "C2/c", "property": "an insulator's quasiparticle gap, as photoemission measures it", "method": {"name": "G₀W₀, starting from the crystal as relaxed in r²SCAN", "program": "dft", "settings": {"start": "r²SCAN"}, "as_run": ["G₀W₀ from r²SCAN, by the DFT code, on the structure that r²SCAN relaxed in the DFT code, with the screening's full dependence on frequency and without spin–orbit coupling or phonons."], "by_quantity": ["band gap, least direct gap: G₀W₀ from r²SCAN"], "in_general": "One step of many-body perturbation theory corrects a starting functional's band edges for screened exchange and correlation. Excitons, phonons and spin–orbit coupling, which usually lower absorption edges, are left out. Started from r²SCAN it averaged 0.1 eV above 24 simple solids' measured gaps, and started from HSE06 0.3, scattering by 0.2. Those tests extrapolated the basis, where this calculation takes the DFT code's correction for it, and their errors needn't hold where compact d or f levels form a band edge. The DFT code calculates the quasiparticle levels. Our own scripts extrapolate them in k-points, apply the DFT code's correction for the incomplete basis, interpolate the corrections onto the crystal's denser bands, and for heavy atoms may estimate spin–orbit coupling from its effect in r²SCAN."}, "notes": ["G₀W₀ from r²SCAN, by the DFT code, on the structure that r²SCAN relaxed in the DFT code, with the screening's full dependence on frequency and without spin–orbit coupling or phonons."], "caution": "Some of these results are doubtful; see the notes after them.", "structure": {"cell": {"a": 19.897, "b": 5.672, "c": 14.824, "beta": 99.09}, "sites": [["Ba", "8f", 0.1648, 0.0761, 0.2937], ["V", "8f", 0.0169, 0.1014, 0.101], ["V", "8f", 0.2264, 0.0269, 0.0881], ["Te", "4e", 0, 0.635, 0.25], ["Te", "8f", 0.1102, 0.3965, 0.9681], ["O", "8f", 0.0264, 0.1814, 0.9822], ["O", "8f", 0.0442, 0.1438, 0.6848], ["O", "8f", 0.054, 0.2205, 0.3764], ["O", "8f", 0.0793, 0.278, 0.1483], ["O", "8f", 0.0909, 0.3157, 0.843], ["O", "8f", 0.167, 0.1209, 0.9872], ["O", "8f", 0.1962, 0.1863, 0.6443], ["O", "8f", 0.1942, 0.4258, 0.4359], ["O", "8f", 0.2371, 0.252, 0.1593]], "relaxed_in": "r²SCAN", "starting_structure": "a measured one from the Crystallography Open Database"}, "values": {"band_gap_by_G₀W₀_from_r²SCAN_in_eV": 4.72, "least_direct_gap_by_G₀W₀_from_r²SCAN_in_eV": 4.73, "excess_of_the_least_direct_gap_over_the_band_gap_by_G₀W₀_from_r²SCAN_in_eV": 0.02}, "notes_on_the_results": {"notes": ["Band gap by G₀W₀: 4.72 eV, indirect, from the zone-boundary point k = (1, 0, 0) to Γ. The least direct gap is 4.73 eV, at the zone-boundary point k = (0.5, 0.5, 0). Other k-points, in another valley or along a flat band, lie so near an edge in energy that whether the gap is direct is too close to tell. Taken at face value, the valence band is about as high at the zone-boundary point k = (0.5, 0.5, 0) as at the zone-boundary point k = (1, 0, 0), and the conduction band is about as high at a point near k = (0.08, 0.23, 0.08) as at Γ. In r²SCAN the valence-band top is at the zone-boundary point k = (0.5, 0.5, 0), where G₀W₀'s band is too near its own top to tell which is higher. Here k is in the reciprocal axes of the conventional cell.", "In r²SCAN, G₀W₀'s two edge states lie 3.21 eV apart. With bare exact exchange in place of r²SCAN's exchange and correlation they would lie 13.9 eV apart, so screening takes back 9.2 eV. The quasiparticles' weights Z are 0.76 at the top and 0.74 at the bottom.", "Convergence: 10 k-points, with the screening and the empty bands cut off at 100 eV, give an unconverged 4.96 eV between the final edge states. Extrapolating the mesh, from 3 and 10 points, changes that by −0.01 eV. The DFT code's own correction for the incomplete basis, taken from two further runs on that finer mesh, one without it and one with it and with the program's own choice of bands and screening cutoff, changes those states' separation by −0.23 eV. The numerical error is about ±0.25 eV, mostly from the basis. That error's share from the basis isn't measured for this crystal, but is taken as 40% of the correction, and at least 0.25 eV.", "The compact d levels of V converge very slowly with the basis in GW, so where they form a band edge, the gap rests on the DFT code's correction for that basis, and may be off by a few tenths of an eV. But its accuracy isn't established for V, where the error may be larger. Spin–orbit coupling changes r²SCAN's gap by under 0.02 eV."], "on_the_method": {"caveats": ["The compact d levels of V converge very slowly with the basis in GW, so where they form a band edge, the gap rests on the DFT code's correction for that basis, and may be off by a few tenths of an eV. But its accuracy isn't established for V, where the error may be larger.", "The numerical error is about ±0.25 eV, mostly from the basis. That error's share from the basis isn't measured for this crystal, but is taken as 40% of the correction, and at least 0.25 eV."], "uncertainty_of_the_calculation": {"band gap": "0.25 eV"}}}, "run_times": {"this_calculation": ["G₀W₀@r²SCAN quasiparticle energies with their ground state (54 atoms, 3 k-points, 2,104 bands, 100 eV screening cutoff): 41 s on 16 vCPUs (AMD EPYC).", "G₀W₀@r²SCAN quasiparticle energies with their ground state (54 atoms, 10 k-points, 2,104 bands, 100 eV screening cutoff): 3.3 min on 60 vCPUs (AMD EPYC).", "G₀W₀@r²SCAN quasiparticle energies without the basis correction, with their ground state (54 atoms, 10 k-points, 2,104 bands, 100 eV screening cutoff): 4.4 min on 60 vCPUs (Intel Xeon).", "G₀W₀@r²SCAN quasiparticle energies with the basis correction, with their ground state (54 atoms, 10 k-points, 1,326 bands, 100 eV screening cutoff): 4.1 min on 60 vCPUs (Intel Xeon).", "r²SCAN single point with band energies, 2 runs (54 atoms, 15 k-points, bands at 1 k-point): 31 to 34 s each on 16 vCPUs (Intel Xeon).", "r²SCAN+SOC single point with band energies (54 atoms, 15 k-points, with a search for the band edges over many further k-points): 73 s on 16 vCPUs (AMD EPYC).", "Together these used 13 vCPU-hours."]}}